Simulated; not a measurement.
{"formula": "InS", "space_group": "Pnnm", "property": "shifts of the vibrations at Γ with pressure", "method": {"name": "harmonic modes at Γ, from force constants by perturbation theory in r²SCAN, in cells with 2% less and more volume, with the shape and atoms relaxed", "program": "The DFT code, with our own scripts for the modes and their slopes", "known_error": "In our tests on 14 insulators without moments, half of 62 measured slopes, all under 10 cm⁻¹ per GPa, were met within 0.4, and nine in ten within 1.1."}, "notes": ["A Grüneisen parameter is −d ln ν/d ln V, and a slope is that times the frequency over the bulk modulus, both at zero pressure and 0 K.", "Under 50 cm⁻¹ neither a Grüneisen parameter nor a slope counts as a value, since a small error in the forces can change them much.", "In our tests, two codes' Grüneisen parameters differed by up to 0.15 for lines above 170 cm⁻¹, and mostly by up to 0.4 for those from 90 to 150, and none under 90 was compared. For a line near 90 cm⁻¹ that pressure softens fast, they were −5.9 and −4.4.", "Polar modes are taken at their transverse frequencies.", "The remaining notes are on the crystal's structure and ground state.", "The gap in r²SCAN is typically 20 to 30% too narrow, by our tests."], "caution": "The crystal's structure or ground state is in some doubt; see the notes after the results.", "values": {"highest_mode_slope_cm-1_per_GPa": 0.3, "highest_mode_gruneisen_parameter": 0.02, "least_gruneisen_parameter_of_modes_from_50_cm-1": -0.8, "modes": [{"frequency_cm-1": 41, "symmetry": "B2g", "allowed_in": "Raman", "gruneisen_parameter": null, "slope_cm-1_per_GPa": null, "kinetic_energy_and_motion": "In 81%, S 19%"}, {"frequency_cm-1": 58, "symmetry": "Ag", "allowed_in": "Raman", "gruneisen_parameter": 0.6, "slope_cm-1_per_GPa": 1.7, "kinetic_energy_and_motion": "In 85%, S 15%"}, {"frequency_cm-1": 84, "symmetry": "B2u", "allowed_in": "infrared", "gruneisen_parameter": -0.8, "slope_cm-1_per_GPa": -3.4, "kinetic_energy_and_motion": "In 88%"}, {"frequency_cm-1": 146, "symmetry": "Ag", "allowed_in": "Raman", "gruneisen_parameter": 0.7, "slope_cm-1_per_GPa": 5.0, "kinetic_energy_and_motion": "S 56%, In 44%"}, {"frequency_cm-1": 221, "symmetry": "Ag", "allowed_in": "Raman", "gruneisen_parameter": 0.26, "slope_cm-1_per_GPa": 2.9, "kinetic_energy_and_motion": "In 64%, S 36%"}, {"frequency_cm-1": 227, "symmetry": "B2g", "allowed_in": "Raman", "gruneisen_parameter": -0.51, "slope_cm-1_per_GPa": -5.8, "kinetic_energy_and_motion": "S 81%, In 19%; stretches In–S"}, {"frequency_cm-1": 246, "symmetry": "B1g", "allowed_in": "Raman", "gruneisen_parameter": 0.47, "slope_cm-1_per_GPa": 5.9, "kinetic_energy_and_motion": "S 86%"}, {"frequency_cm-1": 273, "symmetry": "B3g", "allowed_in": "Raman", "gruneisen_parameter": 0.11, "slope_cm-1_per_GPa": 1.5, "kinetic_energy_and_motion": "S 92%; stretches In–S"}, {"frequency_cm-1": 312, "symmetry": "Ag", "allowed_in": "Raman", "gruneisen_parameter": 0.3, "slope_cm-1_per_GPa": 4.7, "kinetic_energy_and_motion": "S 93%; stretches In–S"}, {"frequency_cm-1": 338, "symmetry": "B1g", "allowed_in": "Raman", "gruneisen_parameter": 0.02, "slope_cm-1_per_GPa": 0.3, "kinetic_energy_and_motion": "S 79%, In 21%; stretches In–S"}], "other_modes_as_cm-1_and_gruneisen_parameter": [[68, 0.1], [72, -0.5], [98, 1.0], [99, -0.4], [155, 0.5], [194, 0.39], [223, 0.8], [229, -0.56], [275, 0.07], [285, -0.17], [289, 0.19]], "bulk_modulus_GPa": 20, "percent_change_of_axes_for_1_percent_of_volume": {"a": 1.0, "b": -0.06, "c": 0.06}}, "structure": {"cell": {"a": 4.706, "b": 10.657, "c": 3.964}, "sites": [["In", "4g", 0.124, 0.1194, 0], ["S", "4g", 0.0419, 0.6552, 0]], "relaxed_in": "r²SCAN", "starting_structure": "a measured one from the Crystallography Open Database"}, "ground_state": {"method": "r²SCAN", "program": "dft", "energy_above_hull_meV_per_atom": 0, "magnetic_order": "none"}, "notes_on_the_results": {"notes": ["A separate calculation of its harmonic spectrum, by frozen waves, found no imaginary mode at its own wavevectors.", "The remaining notes are on the crystal's structure and ground state.", "Its volume ends 7% larger than in the measured structure from which it began, which is beyond the usual error."]}, "run_times": {"this_property": ["r²SCAN relaxation in a fixed cell, 6 runs (8 atoms, 192 k-points): from 3 s (1 step) to 28 s (6 steps) on 16 vCPUs (AMD EPYC), summing to 76 s.", "r²SCAN DFPT Γ-point phonons with their ground state, 3 runs (8 atoms, 80 k-points): 27 to 68 s each on 16 vCPUs (AMD EPYC), summing to 2.5 min.", "Together these used 60 vCPU-minutes."]}}